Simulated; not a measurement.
{"formula": "Mg5RhIr2", "space_group": "Pbam", "property": "Mössbauer parameters", "of": {"nucleus": "193Ir"}, "method": {"name": "r²SCAN", "program": "dft", "known_error": "These runs use's own PAW data, which differ from the ground state's."}, "notes": ["Spin–orbit coupling is left out, which can move the gradients at and beside Ir. In our tests it moved some heavy elements' by next to nothing, and Bi's in Bi₂Se₃ by over half."], "values": {"sites": {"Ir": {"isomer_shift_mm_per_s": -0.41, "quadrupole_splitting_mm_per_s": 1.75, "Vzz_1e21_V_per_m2": 10.4, "asymmetry": 0.73, "Vzz_axis": "at 41° to its shortest bond (to Mg)"}}}, "structure": {"cell": {"a": 5.454, "b": 10.606, "c": 4.369}, "sites": [["Mg", "2a", 0, 0, 0], ["Mg", "4g", 0.1186, 0.2644, 0], ["Mg", "4h", 0.1662, 0.6076, 0.5], ["Rh", "2c", 0, 0.5, 0], ["Ir", "4h", 0.1614, 0.8652, 0.5]], "relaxed_in": "r²SCAN", "starting_structure": "a calculated one from the Alexandria database"}, "ground_state": {"method": "r²SCAN", "program": "dft", "energy_above_hull_meV_per_atom": 53, "magnetic_order": "none"}, "notes_on_the_results": {"notes": ["The parameters are for atoms at rest. Velocities are for the γ ray of 73 keV. The splitting has the sign of eQVzz, for the ground level's tabulated quadrupole moment Q of +751 mb (Stone, IAEA, INDC(NDS)-0833, 2021).", "By Löwdin's projections in the DFT code, Ir's d orbitals hold 8.71 electrons, and dxy + dx²−y² − (dxz + dyz)/2 − dz² is +0.08, with z along the axis of Vzz. These counts move charge from anions to cations, so they compare only between sites with like neighbours, and to about 0.03 electron. A positive imbalance makes Vzz more positive, but uneven p orbitals, which aren't counted, often outweigh it.", "The isomer shift is against Ir metal, from the density at the nucleus by a straight line that is fitted to the measured shifts of 7 sites. So few sites make the known error itself unsure, and five of them are complex ions, which we calculated in salts of our own choice."]}, "run_times": {"this_property": ["r²SCAN single point with electric field gradients (16 atoms, 792 k-points): 78 s on 4 vCPUs (Intel Xeon).", "r²SCAN single point with electric field gradients on a coarser k-mesh as a check (16 atoms, 378 k-points): 90 s on 4 vCPUs (Intel Xeon).", "r²SCAN single point (16 atoms, 378 k-points): 24 s on 16 vCPUs (Intel Xeon).", "Together these used 18 vCPU-minutes."]}}